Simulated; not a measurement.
{"formula": "Ca3TlN", "space_group": "Pm-3m", "property": "plasma frequency and Fermi velocity", "method": {"name": "r²SCAN", "program": "The DFT code and BoltzTraP2 26.3.1", "known_error": "In our tests on 28 metals, its plasma frequencies missed the measured ones by 13% in the median and were mostly too high, most of all in the magnets Fe and FeSn, at 1.7 and 2.6 times the measured."}, "notes": ["BoltzTraP2 interpolated the bands from 168 irreducible k-points. The sums over the Fermi surface are at 300 K, without spin–orbit coupling. The plasma frequency is Drude's, unscreened. All electrons are taken to have one mean free path λ, which isn't calculated. Correlations that make electrons heavier are left out."], "values": {"plasma_frequency_eV": 3.82, "rms_fermi_velocity_1e5_m_per_s": 4.9, "resistivity_times_mean_free_path_1e-16_ohm_m2": 17.1}, "structure": {"cell": {"a": 4.915}, "sites": [["Ca", "3c", 0, 0.5, 0.5], ["Tl", "1a", 0, 0, 0], ["N", "1b", 0.5, 0.5, 0.5]], "relaxed_in": "r²SCAN", "starting_structure": "a calculated one from the Materials Project"}, "ground_state": {"method": "r²SCAN", "program": "dft", "energy_above_hull_meV_per_atom": 27, "magnetic_order": "none"}, "notes_on_the_results": {"notes": ["On their own k-mesh, these sums have 0.55 states per eV and atom at the Fermi level."]}, "run_times": {"this_property": ["r²SCAN single point with band energies, 5 runs (5 atoms, 500 k-points): from 9 s (bands at 40 k-points) to 15 s (bands at 320 k-points) on 4 vCPUs (AMD EPYC), summing to 62 s.", "BoltzTraP2, band interpolation and Boltzmann transport, 3 runs (5 atoms, 3 bands): from 6 s (40 irreducible k-points) to 10 s (168 irreducible k-points) on 4 vCPUs (AMD EPYC), summing to 22 s.", "Together these used 5.6 vCPU-minutes."]}}